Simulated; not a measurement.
{"formula": "AgBiSnS3", "space_group": "P2_1/m", "property": "spin–orbit splittings at the band edges", "method": {"name": "r²SCAN with spin–orbit coupling", "program": "dft", "known_error": "In our tests on 11 semiconductors with no atom heavier than tellurium, r²SCAN's split-off energies were typically 5% under the measured ones (in Carrier and Wei, arXiv:cond-mat/0403409), while its gaps are usually too narrow, and its spin splittings have had only one test against measurement (Sakano et al., arXiv:1205.3005)."}, "notes": ["The bands, and so the gap, were made self-consistent with spin–orbit coupling, with no atom moved.", "The crystal has an inversion, which with time reversal keeps every level twofold, so no band's spins are split.", "Coordinates of k are in the reciprocal axes of the conventional cell.", "The remaining notes are on the crystal's structure and ground state.", "r²SCAN+rVV10 puts Cu's and Ag's filled d levels too high, so such a compound's gap is typically 0.6 to 1.1 eV too narrow, and can close.", "With spin–orbit coupling a gap in r²SCAN+rVV10 is usually too narrow, so it needn't be nearer the real one than the gap without."], "structure": {"cell": {"a": 8.825, "b": 3.921, "c": 8.514, "beta": 98.43}, "sites": [["Ag", "2e", 0.1026, 0.25, 0.0695], ["Bi", "2e", 0.6408, 0.25, 0.6802], ["Sn", "2e", 0.7696, 0.25, 0.2168], ["S", "2e", 0.336, 0.25, 0.581], ["S", "2e", 0.3904, 0.25, 0.1118], ["S", "2e", 0.9998, 0.25, 0.7562]], "relaxed_in": "r²SCAN+rVV10", "starting_structure": "a calculated one from the Alexandria database"}, "values": {"r²SCAN_gap_without_the_coupling_eV": 1.2, "r²SCAN_gap_with_the_coupling_eV": 0.94, "valence_top_at": "near k = (0.5, 0.07, 0)", "conduction_bottom_at": "near k = (0.52, 0, −0.27)", "valence_spin_splitting_meV": 0, "valence_spin_splitting_coefficient_α_eV_Å": 0, "conduction_spin_splitting_meV": 0, "conduction_spin_splitting_coefficient_α_eV_Å": 0}, "ground_state": {"method": "r²SCAN+rVV10", "program": "dft", "energy_above_hull_meV_per_atom": 111, "magnetic_order": "none"}, "notes_on_the_results": {"notes": ["Without the coupling, neither edge is a threefold level that lies clear of the other bands, so no split-off energy is given."]}, "run_times": {"this_property": ["r²SCAN single point, 2 runs (12 atoms): 10 s (36 k-points) and 26 s (150 k-points) on 4 vCPUs (AMD EPYC).", "r²SCAN single point with band energies (12 atoms, 36 k-points, bands at 93 k-points): 12 s on 16 vCPUs (AMD EPYC).", "r²SCAN single point with band energies, 3 runs (12 atoms, 36 k-points): from 12 s (bands at 15 k-points) to 20 s (bands at 31 k-points) on 4 vCPUs (AMD EPYC), summing to 48 s.", "r²SCAN+SOC single point with band energies (12 atoms, 36 k-points, with a search for the band edges over many further k-points): 19 s on 16 vCPUs (AMD EPYC).", "Together these used 14 vCPU-minutes."]}}